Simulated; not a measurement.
{"series": "NHN*, on the clean faces of conductors", "what_changes": "the face", "about": "These values are gathered from the members' own records, and the series may have further members that aren't given here. A pair of members is compared in the methods that have both. The methods disagree on it if two put it in opposite orders, each by more than any stated margin, and it's otherwise too close to tell if one is within that margin. Signs are counted likewise. A percentage is null where the mean size is within the margin. Agreement between methods doesn't show that they're right.", "quantities": [{"quantity": "the energy of 2 NH3(g) → NHN* + 2.5 H2(g), in eV", "methods_and_checks": ["Plane-wave PAW DFT. rev-vdW-DF2 made the structures and vibrations, from starts that learned potentials proposed, and r²SCAN+rVV10, optB88-vdW and RPBE are single points on those structures. optB88-vdW is close kin to rev-vdW-DF2, so their agreement shows little, and RPBE has no dispersion, so it binds large fragments too weakly. A star marks what is adsorbed. Each fragment is alone in its cell on a clean face, where a film that grows is crowded and rough. Energies are electronic, with no zero-point energy unless they say so. Against 9 binding energies of H, O and small molecules on Ru, Rh and Ir, derived from measurements, the mean absolute error was 0.33 eV (29% of the mean size) in rev-vdW-DF2, 0.49 (43%) in r²SCAN+rVV10, 0.33 (29%) in optB88-vdW and 0.29 (25%) in RPBE. In rev-vdW-DF2, all of them were too strong. RPBE's error is mostly that of NH₃ and two alkanes, which it binds too weakly or not at all. In rev-vdW-DF2, 7 differences between them of over 0.2 eV (0.61 on average) were 25% off, and 100% had the right sign. So rev-vdW-DF2 missed our pass mark (0.2 eV and 25%, with differences under 50% off and 85% right in sign). Trends between faces are barely tested. No measured case had a halogen, a precursor or a large ligand, or was on Mo or a compound."], "members": [{"member": "Cu(111)", "rev-vdW-DF2": 2.86, "r²SCAN+rVV10": 3.02, "optB88-vdW": 2.78, "RPBE": 3.42}, {"member": "HfN(100)", "rev-vdW-DF2": 0.88, "r²SCAN+rVV10": 0.83, "optB88-vdW": 0.64, "RPBE": 1.47}, {"member": "Ir(100)", "rev-vdW-DF2": 0.74, "r²SCAN+rVV10": 0.84, "optB88-vdW": 0.75, "RPBE": 1.62}, {"member": "Ir(111)", "rev-vdW-DF2": 1.53, "r²SCAN+rVV10": 1.68, "optB88-vdW": 1.49, "RPBE": 2.23}, {"member": "Ir(211)", "rev-vdW-DF2": 0.88, "r²SCAN+rVV10": 1.03, "optB88-vdW": 0.84, "RPBE": 1.45}, {"member": "Mo(110)", "rev-vdW-DF2": -0.25, "r²SCAN+rVV10": -0.16, "optB88-vdW": -0.29, "RPBE": 0.6}, {"member": "Mo(111)", "rev-vdW-DF2": 0.3, "r²SCAN+rVV10": 0.45, "optB88-vdW": 0.29, "RPBE": 1.28}, {"member": "Mo(321)", "rev-vdW-DF2": -0.04, "r²SCAN+rVV10": 0.12, "optB88-vdW": -0.07, "RPBE": 0.89}, {"member": "Ni(111)", "rev-vdW-DF2": 1.71, "r²SCAN+rVV10": 2.06, "optB88-vdW": 1.66, "RPBE": 2.41}, {"member": "Pt(111)", "rev-vdW-DF2": 1.87, "r²SCAN+rVV10": 1.98, "optB88-vdW": 1.85, "RPBE": 2.59}, {"member": "Rh(100)", "rev-vdW-DF2": 0.75, "r²SCAN+rVV10": 0.82, "optB88-vdW": 0.74, "RPBE": 1.62}, {"member": "Rh(111)", "rev-vdW-DF2": 1.59, "r²SCAN+rVV10": 1.74, "optB88-vdW": 1.52, "RPBE": 2.27}, {"member": "Rh(211)", "rev-vdW-DF2": 0.88, "r²SCAN+rVV10": 0.92, "optB88-vdW": 0.91, "RPBE": 1.86}, {"member": "Ru(0001)", "rev-vdW-DF2": 1.1, "r²SCAN+rVV10": 1.22, "optB88-vdW": 1.1, "RPBE": 1.91}, {"member": "Ru(10-11)", "rev-vdW-DF2": 0.37, "r²SCAN+rVV10": 0.49, "optB88-vdW": 0.38, "RPBE": 1.29}, {"member": "Ru(10-15)", "rev-vdW-DF2": 0.22, "r²SCAN+rVV10": 0.32, "optB88-vdW": 0.26, "RPBE": 1.22}, {"member": "TiN(100)", "rev-vdW-DF2": 1.89, "r²SCAN+rVV10": 2.01, "optB88-vdW": 1.71, "RPBE": 2.5}, {"member": "W(110)", "rev-vdW-DF2": -0.39, "r²SCAN+rVV10": -0.39, "optB88-vdW": -0.39, "RPBE": 0.46}, {"member": "β-Mo₂N(001)", "rev-vdW-DF2": 0.02, "r²SCAN+rVV10": 0.21, "optB88-vdW": -0.03, "RPBE": 0.97}, {"member": "ε-TaN(10-11)", "rev-vdW-DF2": -0.74, "r²SCAN+rVV10": -0.75, "optB88-vdW": -0.82, "RPBE": 0.19}], "agreement": {"margin": 0.05, "all methods but RPBE": {"on_each_member's_sign": {"agree": 18, "disagree": 1, "too_close_to_tell": 1}, "on_each_pair's_order": {"agree": 177, "disagree": 4, "too_close_to_tell": 9}}, "all methods": {"on_each_member's_sign": {"agree": 15, "disagree": 4, "too_close_to_tell": 1}, "on_each_pair's_order": {"agree": 174, "disagree": 6, "too_close_to_tell": 10}}, "r²SCAN+rVV10 against rev-vdW-DF2": {"on_each_member's_sign": {"agree": 18, "disagree": 0, "too_close_to_tell": 2}, "on_each_pair's_order": {"agree": 180, "disagree": 1, "too_close_to_tell": 9}, "mean_difference": 0.113, "mean_absolute_difference_as_percent_of_the_mean_size": 12.6, "mean_absolute_difference_in_changes_between_members_as_percent_of_their_mean_size": 8.5}, "optB88-vdW against rev-vdW-DF2": {"on_each_member's_sign": {"agree": 18, "disagree": 0, "too_close_to_tell": 2}, "on_each_pair's_order": {"agree": 179, "disagree": 2, "too_close_to_tell": 9}, "mean_difference": -0.0425, "mean_absolute_difference_as_percent_of_the_mean_size": 5.4, "mean_absolute_difference_in_changes_between_members_as_percent_of_their_mean_size": 6.6}, "RPBE against rev-vdW-DF2": {"on_each_member's_sign": {"agree": 15, "disagree": 3, "too_close_to_tell": 2}, "on_each_pair's_order": {"agree": 178, "disagree": 4, "too_close_to_tell": 8}, "mean_difference": 0.804, "mean_absolute_difference_as_percent_of_the_mean_size": 84.6, "mean_absolute_difference_in_changes_between_members_as_percent_of_their_mean_size": 16.5}}}]}